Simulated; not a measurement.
{"formula": "Rh2MnSn", "space_group": "I4/mmm", "property": "relaxed structure and ground state", "method": {"name": "PBE+D3", "program": "dft", "in_general": "The crystal is relaxed with density functional theory in a plane-wave PAW code, using PBE+D3, with spin. That is PBE, a GGA functional, with the D3(BJ) correction for dispersion forces. DFT starts from a learned potential's guess (PET-MAD or PET-OMat) where that lies near the starting structure, and from the starting structure too where the guess goes far. A few collinear magnetic orders are tried wherever a moment survives, and the relaxation keeps the starting symmetry unless such an order lowers it. All this is at 0 K, for perfectly ordered crystals, without zero-point energy, spin–orbit coupling or a Hubbard U."}, "values": {"volume_Å3_per_atom": 15.01, "density_g_per_cm3": 10.5, "formation_energy_eV_per_atom": -0.444, "band_gap_eV": 0.0, "magnetic_order": "antiferromagnetic", "net_spin_moment_μB_per_formula_unit": 0.0, "largest_atomic_spin_moment_μB": 3.69}, "structure": {"cell": {"a": 4.179, "c": 6.875}, "sites": [["Rh", "4d", 0, 0.5, 0.25], ["Mn", "2a", 0, 0, 0], ["Sn", "2b", 0, 0, 0.5]], "relaxed_in": "PBE+D3", "starting_structure": "a measured one from the Crystallography Open Database", "before_relaxation": {"space_group": "Fm-3m", "cell": {"a": 6.242}, "sites": [["Rh", "8c", 0.25, 0.25, 0.25], ["Mn", "4a", 0, 0, 0], ["Sn", "4b", 0.5, 0.5, 0.5]]}}, "measured": ["The calculation began from the structure of COD 1539535 (Suits, Solid State Communications 18, 423, 1976)."], "notes_on_the_results": {"notes": ["Relaxed Rh₂MnSn: space group I4/mmm, 4 atoms in the primitive cell, 15.01 Å³ per atom, 10.50 g/cm³", "The crystal began in space group Fm-3m with 4 atoms in the primitive cell, and lost some of that symmetry.", "Neighbours: Rh has 4 Mn at 2.71 Å, 4 Sn at 2.71 Å and 4 Rh at 2.95 Å [cuboctahedron]. Mn has 8 Rh at 2.71 Å and 4 Sn at 2.95 Å [cuboctahedron]. Sn has 8 Rh at 2.71 Å and 4 Mn at 2.95 Å [cuboctahedron].", "Formation energy: −0.444 eV per atom, from fcc Rh (space group Fm-3m), antiferromagnetic γ-Mn (space group I4/mmm, not its usual form) and white Sn (space group I4_1/amd; PBE+D3 puts this form 49 meV per atom lower than grey Sn).", "Magnetism: antiferromagnetic, with no net moment. Spins are parallel out to 4.18 Å, and opposed in all of the Mn–Mn pairs at 4.53 Å and in none at 5.91 Å. The spins form alternating (001) layers, 3.4 Å apart. In the usual cubic axes of the undistorted crystal, they are (100) layers. The moments within atomic spheres, whose radii are about 0.4 of each atom's shortest bond and so grow with it, are Mn ±3.69, Sn ±0.03 μB.", "This is the lowest state found from six collinear starts. On the structure to which parallel spins first relaxed, rougher runs with fewer k-points give the states these energies in meV per Mn, by the share of Mn–Mn pairs that are opposed: parallel, 0; 1/4 at 4.40 Å and half at 6.23 Å, +41; 2/3 at 4.40 Å and 1/3 at 6.23 Å, +56; this order (2/3 at 4.40 Å and none at 6.23 Å), +59. With each relaxed and with the full k-points, this state lies 38 meV per Mn below parallel spins. The list leaves out further states, from +65 up.", "This order ends lower than in the list, after a relaxation that strains the crystal by up to 9.9%.", "Parallel spins gain 18.2 meV per Mn by a distortion that changes the crystal's symmetry, to which an opposed order led, and the comparison allows for that.", "Band gap (PBE+D3): none, so it is a metal. Its electrons could fill whole bands, but these overlap the next by at least 1.12 eV. The density of states at the Fermi level, averaged over about 0.1 eV, is 0.22 per eV per atom."]}, "run_times": {"this_calculation": ["PBE+D3 single point, 9 runs (spin-polarised): from 4 s (4 atoms, 5×5×5 k-mesh) to 20 s (8 atoms, 720 k-points) on 4 vCPUs (Intel Xeon), summing to 99 s.", "PBE+D3 relaxation, 5 runs (spin-polarised): from 8 s (4 atoms, 9×9×9 k-mesh, 4 steps) to 38 s (8 atoms, 294 k-points, 8 steps) on 4 vCPUs (Intel Xeon), summing to 1.8 min.", "PBE+D3 single point (4 atoms, 8×8×8 k-mesh, spin-polarised, light settings): 4 s on 4 vCPUs (Intel Xeon).", "PBE+D3 single point with band energies (8 atoms, 720 k-points, bands at 186 k-points, spin-polarised): 22 s on 16 vCPUs (Intel Xeon).", "s-dftd3, D3 dispersion energies at several volumes (8 atoms): 1 s on 4 vCPUs (AMD EPYC).", "Together these used 20 vCPU-minutes."]}}